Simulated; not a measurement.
{"formula": "SiSe2", "space_group": "Ibam", "property": "relaxed structure and ground state", "method": {"name": "PBE0", "program": "dft", "in_general": "The crystal is relaxed with density functional theory in a plane-wave PAW code, using PBE0, a hybrid functional with a quarter of exact exchange, with spin. DFT starts from a learned potential's guess (PET-MAD or PET-OMat) where that lies near the starting structure, and from the starting structure too where the guess goes far. A few collinear magnetic orders are tried wherever a moment survives, and the relaxation keeps the starting symmetry unless such an order lowers it. All this is at 0 K, for perfectly ordered crystals, without zero-point energy, spin–orbit coupling, a Hubbard U or long-range dispersion forces. Here r²SCAN relaxes each crystal first and searches its magnetic orders. PBE0 then relaxes it again on a coarser k-mesh, and its energy is corrected to the usual mesh by the change that r²SCAN shows between the two. In HSE06, where we tested it, that leaves an error of about 2 meV per atom in an insulator, and up to 20 in a metal. Where both functionals give a crystal no moments and a gap of over 0.15 eV, and r²SCAN shows that the coarser mesh displaces its structure, that is corrected in the same way."}, "caution": "Some of these results are doubtful; see the notes after them.", "values": {"volume_Å3_per_atom": 35.72, "density_g_per_cm3": 2.88, "formation_energy_eV_per_atom": -0.542, "band_gap_eV": 3.99, "least_direct_gap_eV": 4.23, "magnetic_order": "none"}, "structure": {"cell": {"a": 6.523, "b": 11.157, "c": 5.889}, "sites": [["Si", "4a", 0, 0, 0.25], ["Se", "8j", 0.1894, 0.1096, 0]], "relaxed_in": "PBE0", "starting_structure": "a measured one from the Crystallography Open Database", "before_relaxation": {"space_group": "Ibam", "cell": {"a": 5.998, "b": 9.669, "c": 5.851}, "sites": [["Si", "4a", 0, 0, 0.25], ["Se", "8j", 0.2116, 0.1234, 0]]}}, "measured": ["Measured at an unlisted temperature: a = 5.998 Å, b = 9.669 Å and c = 5.851 Å (Peters and Krebs, Acta Crystallographica B 38, 1270, 1982; COD 2107125). The relaxed volume is 26.3% larger. In the measured cell, the relaxed fractional coordinates put every atom within 0.19 Å of its measured place."], "notes_on_the_results": {"notes": ["Relaxed SiSe₂: space group Ibam, 6 atoms in the primitive cell, 35.72 Å³ per atom, 2.88 g/cm³", "Neighbours: Si has 4 Se at 2.28 Å [SiSe₄ tetrahedron, angles 99 to 115°]. Se has 2 Si at 2.28 Å (81° apart). The shortest Si–Si distance is 2.94 Å.", "The strongest bonds, judged by their lengths, form chains, and the shortest contact between those is Se–Se at 4.37 Å.", "Formation energy: −0.542 eV per atom, from Si (space group Fd-3m) and trigonal Se (space group P3_121).", "Magnetism: no moments.", "r²SCAN had relaxed the crystal to 30.58 Å³ per atom.", "Band gap (PBE0): 3.99 eV, indirect, from a point near k = (0.56, 0, 0) to a point near k = (0, 1, 0.27). The least direct gap is 4.23 eV, at the zone-boundary point k = (0, 1, 0). On this structure r²SCAN's gap is 2.65 eV, and its least direct gap is 2.86 eV. Here k is in the reciprocal axes of the conventional cell."], "on_the_method": {"caveats": ["Its layers, chains or molecules are all but unbound in this functional, so its volume probably depends on where the relaxation stopped."]}}, "run_times": {"this_calculation": ["r²SCAN single point, 3 runs (6 atoms): from 4 s (32 k-points) to 7 s (200 k-points) on 4 vCPUs, summing to 17 s.", "r²SCAN relaxation (6 atoms, 48 k-points, 7 steps): 11 s on 4 vCPUs (Intel Xeon).", "r²SCAN relaxation (6 atoms, 240 k-points, 2 steps): 4 s on 16 vCPUs (AMD EPYC).", "PBE0 relaxation, 2 runs (6 atoms, 32 k-points): 20 s (2 steps) and 30 s (10 steps) on 16 vCPUs.", "r²SCAN single point with band energies, 3 runs (6 atoms, 48 k-points): from 6 s (bands at 35 k-points) to 9 s (bands at 78 k-points) on 4 vCPUs (Intel Xeon), summing to 21 s.", "PBE0 single point with band energies (6 atoms, 48 k-points, bands at 2 k-points): 12 s on 16 vCPUs (AMD EPYC).", "Together these used 21 vCPU-minutes."]}}